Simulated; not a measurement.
{"formula": "Ag2Al2SnS6", "space_group": "C2/m", "property": "relaxed structure and formation energy", "method": {"name": "r²SCAN", "program": "dft", "known_error": "On compounds other than oxides and halides in our tests, it missed measured formation enthalpies by 0.06 eV per atom and volumes by 1.6% on average. Its competing phases and elements may have used one too. Put on one zero, their energies agreed within 0.13 meV per atom in nine of ten, but about one magnetic run in fifty ended in another state."}, "notes": ["The values with spin–orbit coupling rest on a further run, with no atom moved. All the others leave it out.", "The hull is built from a list of measured and predicted phases of these elements, in the same method. Most of those were relaxed by a learned potential and then loosely by DFT, which in a few left the potential's cell as it was.", "In our tests the cohesive energies of 22 transition metals missed by 0.4 eV per atom on average, and a compound carries its elements' errors in proportion.", "A label such as S1 counts that element's sites, in the structure's order.", "The formation energy is relative to fcc Ag, fcc Al, grey Sn and orthorhombic S₈.", "Our list of phases has no other structure of this formula, so none was compared.", "r²SCAN puts Cu's and Ag's filled d levels too high, so such a compound's gap is typically 0.6 to 1.1 eV too narrow, and can close."], "structure": {"cell": {"a": 6.224, "b": 10.714, "c": 7.359, "beta": 98.78}, "sites": [["Ag", "4g", 0, 0.1765, 0], ["Al", "4h", 0, 0.3422, 0.5], ["Sn", "2c", 0, 0, 0.5], ["S", "4i", 0.3753, 0, 0.6885], ["S", "8j", 0.1399, 0.1767, 0.3166]], "relaxed_in": "r²SCAN", "before_relaxation": {"source": "a calculated one from the Alexandria database", "space_group": "C2/m", "cell": {"a": 6.255, "b": 10.839, "c": 7.636, "beta": 104.21}, "sites": [["Ag", "4g", 0, 0.1757, 0], ["Al", "4h", 0, 0.3439, 0.5], ["Sn", "2c", 0, 0, 0.5], ["S", "4i", 0.3975, 0, 0.6867], ["S", "8j", 0.1207, 0.1773, 0.3199]]}}, "values": {"formation_energy_eV_per_atom": -0.728, "energy_above_hull_meV_per_atom": 69, "cohesive_energy_eV_per_atom": 3.81, "band_gap_eV": 1.9, "gap_is_direct": false, "least_direct_gap_eV": 2.16, "density_g_per_cm3": 3.98, "volume_Å3_per_atom": 22.04, "magnetic_order": "none", "formation_energy_with_spin_orbit_eV_per_atom": -0.726, "band_gap_with_spin_orbit_eV": 1.9, "least_direct_gap_with_spin_orbit_eV": 2.17, "dimensions_of_bonding": 3, "is_polar": false, "nearest_neighbours_Å": {"Ag–S": 2.36, "Al–S": 2.39, "Sn–S": 2.53}, "neighbours": {"Ag": "2 S at 2.36 Å (180° apart)", "Al": "6 S (2 at 2.39, 2 at 2.44 and 2 at 2.47 Å) [AlS₆ octahedron, angles 83 to 95°]", "Sn": "6 S (2 at 2.53 and 4 at 2.55 Å) [SnS₆ octahedron, angles 84 to 96°]", "S1": "2 Al at 2.39 Å and 1 Sn at 2.53 Å", "S2": "1 Ag at 2.36 Å, 2 Al at 2.44 and 2.47 Å and 1 Sn at 2.55 Å"}, "shortest_distances_of_other_pairs_Å": {"Al–Al": 3.38, "Ag–Ag": 3.49, "Al–Sn": 3.54}, "lowest_mixture_of_other_formulas": [{"formula": "AgAlS2", "space_group": "I-42d", "share_of_atoms": 0.727, "formation_energy_eV_per_atom": -0.913, "structure_is_from": "the Materials Project"}, {"formula": "SnS2", "space_group": "P-3m1", "share_of_atoms": 0.273, "formation_energy_eV_per_atom": -0.492, "structure_is_from": "the Materials Project"}], "energy_above_that_mixture_meV_per_atom": 69}, "notes_on_the_results": {"notes": ["DFT reaches this structure both by itself and after a learned potential has taken the relaxation's first steps. No distortion of lower symmetry was looked for, except any that an order of spins or orbitals brings, so the crystal may be unstable against one.", "Through its 6 S, Al shares edges with 3 Al and 3 Sn. Through its 6 S, Sn shares edges with 6 Al. That count leaves out Ag.", "No moments survive from a start with parallel spins.", "The band gap is indirect, from a point near k = (0.29, 0, 0.18) to the zone-boundary point k = (0, 1, 0.5). The least direct gap lies at a point near k = (0.58, 0, 0.07). Here k is in the reciprocal axes of the conventional cell."]}, "run_times": {"relaxation_and_ground_state": ["The learned potential PET-MAD, first guess at the structure, which DFT may not use (11 atoms): 13 s on 4 vCPUs (AMD EPYC).", "r²SCAN single point, 4 runs (11 atoms): from 6 s (30 k-points) to 13 s (180 k-points) on 4 vCPUs (AMD EPYC), summing to 37 s.", "r²SCAN relaxation, 3 runs (11 atoms): from 15 s to 17 s (both of those: 45 k-points, 9 steps) on 4 vCPUs (AMD EPYC), summing to 48 s.", "r²SCAN single point with band energies, 2 runs (11 atoms, 45 k-points): 6 s (bands at 77 k-points) and 10 s (bands at 109 k-points) on 16 vCPUs (AMD EPYC).", "r²SCAN+SOC single point with band energies (11 atoms, 30 k-points, bands at 13 k-points): 11 s on 16 vCPUs (AMD EPYC).", "Together these used 14 vCPU-minutes."]}}